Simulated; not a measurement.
{"title": "Selective deposition: SiH₃(NiPr₂) [(diisopropylamino)silane] on a layer of the inhibitor aniline on bare Mo(110)", "layer": {"each_molecule_binds_by": "aniline → C₆H₆N* + ½ H₂", "molecules_in_the_full_cell": 4, "molecules_per_nm2": 2.6, "note": "The layer is taken as given here, whether or not it would form and last at a process's temperature."}, "notation": "A star marks what is bound to the surface, and an inhibitor's group is written as its formula in square brackets.", "series": [{"series": "Selective deposition: SiH₃(NiPr₂) [(diisopropylamino)silane] on a layer of aniline on each surface", "what_changes": "the surface"}, {"series": "Selective deposition: each precursor on a layer of aniline on bare Mo(110)", "what_changes": "the precursor"}, {"series": "Selective deposition: SiH₃(NiPr₂) [(diisopropylamino)silane] on a layer of each inhibitor on bare Mo(110)", "what_changes": "the inhibitor"}], "method": {"slab": "The slab was cut from the bulk crystal, with 4 atomic layers. The lowest 2 are held at the bulk's places. Its pattern was then repeated in a wider cell. Learned potentials proposed the layer's packing. For this record DFT relaxed all but the 44 held atoms of the slab's 140 (Mo₈₈C₂₄H₂₄N₄), in a periodic cell of 12.96 by 13.34 Å at 117° (1.54 nm²) that is 27.5 Å high. Those atoms and that height are the full layer's.", "dft": "Plane-wave PAW DFT, with a cutoff of 510 eV (around which the plane waves fade out), a 2×2 mesh of k-points shifted from Γ by 0.5 and 0.5 of a step, Gaussian smearing of 0.2 eV and a dipole correction. Each gas is one molecule in a box, at the same cutoff. Structures were converged on r²SCAN+rVV10's own forces, to 0.05 eV/Å, or at worst 0.1, unless a doubt says otherwise, by our optimiser, in which a learned potential only chooses the next point. Each energy is then a single point with a search for lower electronic states, magnetic ones included. The values in optB88-vdW and rev-vdW-DF2 are such single points on r²SCAN+rVV10's structures, and not those methods' own minima or saddles.", "search": "The structures were proposed by the potential PET-MAD (PET-MAD-S 1.6, learned from r²SCAN without spin), with D3(BJ) added. For binding, the whole precursor was dropped on the layer from up to 32 starts, and the lowest were briefly annealed with the layer. A reaction's own start counts as bound too, unless the potential's way in to it has a hump that would hinder it. A lower start behind such a hump is noted, or listed as a reaction if it binds by over 1.8 eV. Each search's energies count from the lowest, in DFT, of a few forms of the layer alone, among them any lower one that it had itself made. These reactions were searched, unless a note says otherwise: the sort that is fastest on the clean face and up to two others, at the roomiest places that the layer leaves, and the likeliest of a few sorts of attack on the inhibitor. For each, the precursor was lowered into the layer from up to 32 starts, held with its bonds half made, and annealed. The lowest structures were climbed to saddles, or scanned along those bonds. Where the top was low, the precursor was also drawn back out by stages, to look for a higher point on its way in. DFT then converged the best path's top and its products, but didn't follow the path between them. A saddle has a negative curvature in DFT along the reacting bonds, and may have soft unstable motions besides. Where none was reached, the top is a structure that springs held, without the springs' energy, which can lie above or below the true saddle. Where the way in has a top too, the values are for the one whose free energy at 500 K is estimated to be higher, and each rate takes whichever is higher by its own method and temperature. A second learned potential also annealed some of the best structures, and its structure is used where DFT found that clearly lower. A lower pose or path, or another reaction altogether, may exist.", "states": "All of these are r²SCAN+rVV10's, unless a key names another method. An atom's number is its place in the cell, and a bonded neighbour is any atom within about 1.3 times the sum of the covalent radii, which at a saddle can be a mere contact. Energies count from the surface before the step, with any arriving gas far away. Atoms' moments are Hirshfeld's. The dipole is the whole cell's, and is positive where its positive end is on top. The room above a site is the mean distance to the inhibitors' nearest heavy atom from points 1.5, 3 and 4.5 Å above it, each counted up to 6 Å. Positions are those of the precursor and the atoms that hold it, with the vacuum along +z.", "rates": "Rates are by transition-state theory, from each named method's energies on r²SCAN+rVV10's structures, with a value for each temperature. The spread is the range of the methods' logarithms. rev-vdW-DF2 and optB88-vdW are close kin, so their agreement shows little. Gases are ideal, with their translation, rigid rotation, symmetry number and spin. Vibrations from the clean face are r²SCAN+rVV10's harmonic ones for the same sort of state without the inhibitor, so they leave out any entropy that crowding takes. Estimated vibrations come from a rule of ours, which turns a gas's rigid motions into soft vibrations and is fitted to calculated ones, so their prefactors are only typical ones. On 919 calculated states, most of them outside that fit, it misses the free energy's thermal part by 12% on average (about 13-fold in a rate at 280 °C), and by far more with bulky ligands, so it's shifted to match a like calculated state where there is one. Every site is taken to cover 0.2 nm², to match the calculated one, to ignore its neighbours and to trap each molecule that strikes it while it's empty. Desorption follows from that by detailed balance. “At once” marks a constant over kT/h, about 10¹³ s⁻¹, where this theory fails and no spread is given. A reaction's rate is how fast an unreacted site is converted for good, if that were its only reaction. A product can fall back until its by-product leaves, or until a further step uses it up, which is assumed to take a second. Only the time that a site spends unreacted is counted, so a rate can exceed that step's. An H atom that splits off an arriving molecule on a metal is assumed not to return. The rate includes the wait for a molecule, so it can't exceed the collisions, and methods that all reach that limit may still differ on the barrier. Tunnelling, other conformers and a weakly bound molecule's free gliding are left out, so the spread isn't the whole error. These are single steps on an ideal face, and not rates of growth."}, "known_errors": ["A second check judged r²SCAN+rVV10's mean errors by pass marks that we fixed beforehand. Its measurements are mostly of small molecules, and its desorptions mostly of weakly bound ones, near 200 K. The 55 free-energy barriers to desorption from metals were 22% off, mostly too high, which passes, but is no better than guessing one value for all (rev-vdW-DF2 was 30% off, mostly too low, and misses). Without Au and Ag r²SCAN+rVV10's error is 32%, which would miss. The 31 on bare oxides and graphite were 18% off, which passes (rev-vdW-DF2 was 29% off, and misses). The 20 prefactors of desorption were 1.5 decades off, mostly too high, which only just passes, but is no better than guessing one value for all. The 16 free-energy barriers to a first reaction on metals were 26% off, mostly too low, which misses (rev-vdW-DF2 was 26% off, mostly too low, and misses). The 14 free-energy barriers to a layer's decomposition on metals were 51% off, mostly too high, which misses, and is no better than guessing one value for all (rev-vdW-DF2 was 50% off, and misses). The worst was four times too high, in a perfect layer that left its fragments no free site, and 3 more layers gave no value. The 10 chances that a precursor reacts at a collision were 4.2 decades off, too high in 8, which misses, and is no better than guessing one value for all (rev-vdW-DF2 was 4.0 decades off, too high in 8, and misses). About half of those references are our estimates from the dose that saturates a face, whereas the calculation is for its best site. The 12 chances that H₂ or CH₄ reacts at a collision with a metal were 1.6 decades off, too high in 12, which passes (rev-vdW-DF2 was 1.0 decades off, too high in 10, and passes). The 43 full layers' densities were 27% off, which misses. On metals the outcome was right for 42 of 43 molecules that react on heating, and 18 of 27 that leave whole, which misses. Another 5 of its slowest cases hadn't ended. No rate was checked for a precursor of Mo, Ru or Hf, on a native oxide, or for any precursor on a layer.", "The layer is one packing in a small periodic cell, on an ideal slab, and a missing molecule repeats in every cell. A real layer has a range of gaps, and boundaries and dirt, and can spread aside to make room. A co-reactant can also change it, as by hydrolysing a silane's remaining ligands. So these numbers don't say whether a real film grows. No barrier in a layer has been checked against a measurement.", "Forty cases on layers were searched again, from another seed and with twice the effort. In r²SCAN+rVV10, 76 bound states moved by 0.06 eV on average (5% of the binding), and three were lower by 0.2 to 0.9 eV. 126 reactions' tops moved by 0.15 eV (13% of their mean distance from the gas's level): 12 were lower by 0.2 to 1.3 eV, and 14 higher by 0.2 to 1.0. Both searches share their potentials and their rules for sites, and can miss the same path.", "Outside the rates, energies are electronic ones, extrapolated to no smearing, with no zero-point, thermal or entropy terms and no spin–orbit coupling. They hold for this slab and coverage, and the slab's size wasn't varied for this case.", "These are calculated steps on ideal slabs, and no forecast of whether or where a film grows, even where the methods agree. A rule that we built on such steps called 22 of 50 published cases of selective deposition rightly (44%), where always saying “no selectivity” gets 25."], "on_the_full_layer": {"the_layer_alone": {"room_above_the_roomiest_site_Å": 2.8, "work_function_eV": 3.11, "dipole_e_Å": 1.47}, "binding": {"value": {"quantity": "adsorption energy of the whole precursor, which is negative where it binds", "eV": {"r²SCAN+rVV10": -0.6, "optB88-vdW": -0.73, "rev-vdW-DF2": -0.53}, "agreement": "The slab's 3 methods with dispersion agree on the sign, and span 0.20 eV, or 33% of r²SCAN+rVV10's value."}, "held_by": "no bond or hydrogen bond, going by distances", "shortest_distances_Å": {"its Si to an inhibitor's H": 2.96}, "height_of_its_Si_above_the_undisturbed_layer's_highest_heavy_atom_Å": 3.2, "bader_charge_of_the_bound_molecule_e": 0.0}, "reactions": [{"sort": "scission of its Si–H bond", "equation": "SiH₃(NiPr₂) → SiH₂(NiPr₂)* + H*, where the product has changes beyond this equation (1 Si–H bond formed with the surface's H)", "outcome": "DFT converged a saddle, which in the learned potential leads from the whole precursor to the products. On the way in between the inhibitors, the potential found no hump that lay above both its own top of the reaction and a level 1.1 eV under the gas.", "doubts": ["Some of these results are doubtful; see the notes after them."], "values": [{"quantity": "energy of the saddle, from the layer and the gas apart", "eV": {"r²SCAN+rVV10": 0.82, "optB88-vdW": 0.71, "rev-vdW-DF2": 0.81}, "agreement": "The slab's 3 methods with dispersion agree on the sign, and span 0.11 eV, or 13% of r²SCAN+rVV10's value."}, {"quantity": "barrier, from the bound precursor to the saddle", "eV": {"r²SCAN+rVV10": 1.42, "optB88-vdW": 1.44, "rev-vdW-DF2": 1.34}, "agreement": "The slab's 3 methods with dispersion span 0.10 eV, or 7% of r²SCAN+rVV10's value."}, {"quantity": "reaction energy with all the products on the surface, from the layer and the gas apart", "eV": {"r²SCAN+rVV10": -1.12, "optB88-vdW": -1.21, "rev-vdW-DF2": -1.02}, "agreement": "The slab's 3 methods with dispersion agree on the sign, and span 0.19 eV, or 17% of r²SCAN+rVV10's value."}], "states": [{"state": "the reaction's top", "energy_eV": 0.82, "lengths_Å": {"Si141–H142": 2.52, "H142–Mo80": 1.84}, "height_of_its_Si_above_the_undisturbed_layer's_highest_heavy_atom_Å": 1.8, "bonded_neighbours_Å": {"Mo80": "H142 1.84, 10 Mo at 2.60 to 3.21", "Si141": "H143 1.50, H144 1.50, N148 1.74", "H142": "Mo80 1.84"}, "bader_charges_e": {"Mo80": 0.19, "Si141": 2.12, "H142": -0.37}, "moments_muB": {"cell": 0.56, "Mo80": 0.01, "Si141": 0.24, "H142": 0.0}, "work_function_eV": 3.06, "dipole_e_Å": 1.5}, {"state": "the products on the surface", "energy_eV": -1.12, "lengths_Å": {"Si141–H142": 5.6, "H142–Mo80": 1.9}, "height_of_its_Si_above_the_undisturbed_layer's_highest_heavy_atom_Å": 2.9, "bonded_neighbours_Å": {"Mo80": "H142 1.90, 10 Mo at 2.61 to 3.26", "H142": "Mo70 1.89, Mo80 1.90, Mo74 1.99"}, "bader_charges_e": {"Mo80": 0.17, "Si141": 2.9, "H142": -0.46}, "work_function_eV": 3.02, "dipole_e_Å": 1.54}], "notes_on_the_results": {"doubts": ["Its product is a neutral SiC₆H₁₇N with no bond to the face or the layer, which could desorb. That wasn't calculated, so its rate isn't that of anything's staying, and leaves out any escape before that product falls back.", "Bonds that the equation doesn't show have changed in the products on the surface (H122–Si141 formed, and N115–H122 parted), and its energy includes that."]}}, {"sort": "scission of its Si–NiPr₂ bond", "equation": "SiH₃(NiPr₂) → SiH₃* + NiPr₂*"}, {"sort": "an attack at the inhibitor's own N–H", "equation": "[C₆H₅N]H* + SiH₃(NiPr₂) → [C₆H₅N]SiH₃* + HNiPr₂", "outcome": "DFT converged a saddle. On the way in between the inhibitors, the potential found no hump that lay above both its own top of the reaction and a level 1.1 eV under the gas.", "doubts": ["Some of these results are doubtful; see the notes after them."], "values": [{"quantity": "energy of the saddle, from the layer and the gas apart", "eV": {"r²SCAN+rVV10": 1.13, "optB88-vdW": 0.99, "rev-vdW-DF2": 1.15}, "agreement": "The slab's 3 methods with dispersion agree on the sign, and span 0.16 eV, or 14% of r²SCAN+rVV10's value."}, {"quantity": "barrier, from the bound precursor to the saddle", "eV": {"r²SCAN+rVV10": 1.73, "optB88-vdW": 1.72, "rev-vdW-DF2": 1.68}, "agreement": "The slab's 3 methods with dispersion span 0.05 eV, or 3% of r²SCAN+rVV10's value."}, {"quantity": "reaction energy with all the products on the surface, from the layer and the gas apart", "eV": {"r²SCAN+rVV10": -0.49, "optB88-vdW": -0.63, "rev-vdW-DF2": -0.42}, "agreement": "The slab's 3 methods with dispersion agree on the sign, and span 0.21 eV, or 43% of r²SCAN+rVV10's value."}, {"quantity": "reaction energy with its last product in the gas, from the layer and the gas apart", "eV": {"r²SCAN+rVV10": 0.12, "optB88-vdW": 0.11, "rev-vdW-DF2": 0.13}, "agreement": "The slab's 3 methods with dispersion agree on the sign, and span 0.02 eV, or 17% of r²SCAN+rVV10's value."}], "states": [{"state": "the reaction's top", "energy_eV": 1.13, "lengths_Å": {"H109–N148": 1.03, "Si141–N102": 2.47, "N102–H109": 2.49, "Si141–N148": 1.91}, "height_of_its_Si_above_the_undisturbed_layer's_highest_heavy_atom_Å": 1.9, "bonded_neighbours_Å": {"N102": "C103 1.42, Mo67 2.21, Mo83 2.50", "H109": "N148 1.03", "N148": "H109 1.03, C149 1.52, C146 1.53, Si141 1.91"}, "bader_charges_e": {"N102": -1.28, "H109": 0.43, "Si141": 2.79, "N148": -1.28}, "work_function_eV": 2.22, "dipole_e_Å": 2.22}, {"state": "the products on the surface", "energy_eV": -0.49, "lengths_Å": {"H109–N148": 1.02, "Si141–N102": 1.76, "N102–H109": 6.3, "Si141–N148": 6.36}, "height_of_its_Si_above_the_undisturbed_layer's_highest_heavy_atom_Å": 1.3, "bonded_neighbours_Å": {"N102": "C103 1.46, Si141 1.76, Mo67 2.27, Mo83 2.54", "H109": "N148 1.02", "Si141": "H143 1.49, H142 1.49, H144 1.49, N102 1.76"}, "bader_charges_e": {"N102": -1.63, "H109": 0.34, "Si141": 2.87, "N148": -1.03}, "work_function_eV": 3.04, "dipole_e_Å": 1.53}, {"state": "the surface without what leaves", "energy_eV": 0.12, "lengths_Å": {"Si141–N102": 1.76}, "height_of_its_Si_above_the_undisturbed_layer's_highest_heavy_atom_Å": 1.3, "bonded_neighbours_Å": {"N102": "C103 1.46, Si141 1.76, Mo67 2.26, Mo83 2.53"}, "bader_charges_e": {"N102": -1.63, "Si141": 2.87}, "work_function_eV": 3.29, "dipole_e_Å": 1.31}], "notes_on_the_results": {"doubts": ["Its saddle wasn't followed down to the reactants and the products."]}}], "not_searched": ["The clean face's reaction SiH₃(NiPr₂) → C₆H₁₆NSi* + H*, by C–H scission wasn't searched here."], "rates": {"celsius": [150, 250, 350], "gas_pressure_Pa": 10, "log10_collisions_with_a_site_per_second": [4.3, 4.3, 4.3], "the_whole_molecule": {"vibrations": "estimated", "entropy_of_adsorption_J_per_mol_K_at_250_C_and_1_bar": -184, "desorption": {"log10_prefactor_per_second_at_250_C": 17.7, "arrhenius_activation_energy_eV_at_250_C": {"r²SCAN+rVV10": 0.48, "optB88-vdW": 0.61}, "log10_rate_constant_per_second": {"r²SCAN+rVV10": [11.9, 13.0, "at once"], "rev-vdW-DF2": [12.7, "at once", "at once"], "optB88-vdW": [10.3, 11.8, 12.7], "spread": [2.4, null, null]}}, "log10_share_of_sites_taken_if_it_did_not_react": {"r²SCAN+rVV10": [-7.6, -8.7, -9.5], "rev-vdW-DF2": [-8.3, -9.3, -10.0], "optB88-vdW": [-6.0, -7.5, -8.4], "spread": [2.3, 1.8, 1.6]}}, "reactions": [{"equation": "SiH₃(NiPr₂) → SiH₂(NiPr₂)* + H*, where the product has changes beyond this equation (1 Si–H bond formed with the surface's H)", "vibrations": "from the clean face and estimated", "over_its_transition_state_from_the_bound_molecule": {"log10_prefactor_per_second_at_250_C": 12.0, "arrhenius_activation_energy_eV_at_250_C": {"r²SCAN+rVV10": 1.41, "rev-vdW-DF2": 1.33, "optB88-vdW": 1.43}, "log10_rate_constant_per_second": {"r²SCAN+rVV10": [-4.8, -1.6, 0.6], "rev-vdW-DF2": [-3.8, -0.8, 1.3], "optB88-vdW": [-5.0, -1.8, 0.5], "spread": [1.2, 1.0, 0.8]}}, "log10_reverse_rate_constant_per_second": {"r²SCAN+rVV10": [-11.6, -6.9, -3.7], "rev-vdW-DF2": [-10.2, -5.7, -2.7], "optB88-vdW": [-11.3, -6.7, -3.5], "spread": [1.4, 1.2, 1.0]}, "log10_chance_that_a_colliding_molecule_reacts_before_it_leaves": {"r²SCAN+rVV10": [-16.7, -14.6, -13.1], "rev-vdW-DF2": [-16.5, -14.5, -13.0], "optB88-vdW": [-15.3, -13.5, -12.2], "spread": [1.4, 1.1, 0.9]}, "log10_rate_per_site_per_second_if_it_were_the_only_reaction": {"r²SCAN+rVV10": [-12.3, -10.3, -8.9], "rev-vdW-DF2": [-12.1, -10.2, -8.8], "optB88-vdW": [-11.0, -9.2, -8.0], "spread": [1.3, 1.1, 0.9]}}, {"equation": "SiH₃(NiPr₂) → SiH₃* + NiPr₂*"}, {"equation": "[C₆H₅N]H* + SiH₃(NiPr₂) → [C₆H₅N]SiH₃* + HNiPr₂, where the inhibitor's group is in square brackets", "vibrations": "estimated", "over_its_transition_state_from_the_bound_molecule": {"log10_prefactor_per_second_at_250_C": 12.0, "log10_rate_constant_per_second": {"r²SCAN+rVV10": [-9.0, -5.0, -2.3], "rev-vdW-DF2": [-8.5, -4.6, -1.9], "optB88-vdW": [-8.9, -5.0, -2.2], "spread": [0.5, 0.4, 0.4]}}, "log10_rate_per_site_per_second_if_it_were_the_only_reaction": {"r²SCAN+rVV10": [-16.6, -13.8, -11.8], "rev-vdW-DF2": [-16.8, -14.0, -11.9], "optB88-vdW": [-14.9, -12.4, -10.7], "spread": [1.9, 1.6, 1.2]}}]}}, "run_times": ["annealing of the layer with the learned potential PET-MAD and D3(BJ), 2 runs (127 to 140 atoms): 355 to 423 s each on 16 vCPUs (AMD EPYC).", "search for the precursor's poses on the layer with the learned potential PET-MAD and D3(BJ), 2 runs (152 to 165 atoms): 681 to 785 s each on 16 vCPUs (AMD EPYC).", "search for the precursor's reaction in the layer with the learned potential PET-MAD and D3(BJ), 4 runs (152 to 165 atoms): 2,567 to 3,951 s each on 16 vCPUs (AMD EPYC, Intel Xeon).", "r²SCAN+rVV10 relaxation of a molecule in the DFT code, with the learned potential PET-MAD choosing the steps, 2 runs (22 to 25 atoms): 51 to 90 s each on 8 vCPUs (Intel Xeon).", "r²SCAN+rVV10 single point of a molecule in the DFT code, with a search for lower electronic states, 2 runs (22 to 25 atoms): 45 to 66 s each on 8 vCPUs (AMD EPYC, Intel Xeon).", "r²SCAN+rVV10 relaxation, with the learned potential PET-MAD choosing the steps, 11 runs (127 to 165 atoms): 79 to 1,934 s each on 16 vCPUs (AMD EPYC, Intel Xeon).", "anneals by molecular dynamics, and relaxations with a learned potential, and not DFT, 6 runs (152 to 165 atoms): 65 to 141 s each on one shared H100.", "r²SCAN+rVV10 single point, with a search for lower electronic states, 12 runs (127 to 165 atoms): 1,038 to 3,869 s each on 16 vCPUs (AMD EPYC, Intel Xeon).", "r²SCAN+rVV10 search for a saddle in the DFT code, with the learned potential PET-MAD choosing the steps, 5 runs (152 to 165 atoms): 773 to 1,561 s each on 16 vCPUs (AMD EPYC, Intel Xeon).", "r²SCAN+rVV10 held relaxation, with the learned potential PET-MAD choosing the steps (165 atoms): 250 s on 16 vCPUs (AMD EPYC).", "rev-vdW-DF2 single point, with a search for lower electronic states, 11 runs (127 to 165 atoms): 414 to 2,004 s each on 16 vCPUs (AMD EPYC, Intel Xeon).", "optB88-vdW single point, with a search for lower electronic states, 11 runs (127 to 165 atoms): 498 to 1,924 s each on 16 vCPUs (AMD EPYC, Intel Xeon).", "rev-vdW-DF2 single point of a molecule in the DFT code, with a search for lower electronic states, 2 runs (22 to 25 atoms): 58 to 94 s each on 8 vCPUs (Intel Xeon).", "optB88-vdW single point of a molecule in the DFT code, with a search for lower electronic states, 2 runs (22 to 25 atoms): 68 to 88 s each on 8 vCPUs (Intel Xeon).", "rev-vdW-DF2 single point, with a search for lower electronic states (165 atoms): 269 s on 32 vCPUs (AMD EPYC).", "optB88-vdW single point, with a search for lower electronic states (165 atoms): 915 s on 32 vCPUs (Intel Xeon)."]}